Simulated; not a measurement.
{"formula": "ZnSc2O4", "space_group": "Fd-3m", "property": "point defect", "of": {"defect": "Zn on Sc's site"}, "method": {"name": "HSE06 supercell at one k-point, with the atoms held where r²SCAN left them after a search in PBEsol, and corrected for its size", "program": "VASP 6.6.1, with our DFT code for the band gap and the permittivities, and pydefect 0.10.1 for the correction", "known_error": "This sort of defect wasn't checked systematically, but donors' levels deeper than 0.1 eV were 0.3 eV from measured ones on average, and anion vacancies' 0.5 eV; it binds localised holes less deeply than our study in r²SCAN, by up to 2 eV in the widest gaps."}, "notes": ["Charges from +1 to −1 were calculated, in a supercell of 84 atoms whose images lie 10.7 Å apart. There, at one mean-value k-point, away from Γ, VASP relaxed nine defect structures with PBEsol, and then, with r²SCAN, the best at each charge that the defect held. A relaxation stops, often at its first step in the second functional, once it is predicted to gain under 4 meV more in the first or 8 meV in the second, and that gain is counted. One that runs out of steps may have up to 50 meV left. The size correction (after Kumagai and Oba) uses a static permittivity of 15.5.", "Only the nearest neighbours are listed, so longer bonds may be left out.", "The remaining notes are on the crystal's structure and ground state.", "The gap in r²SCAN is typically 20 to 30% too narrow, by our tests."], "caution": "Some of these results are doubtful; see the notes after them.", "structure": {"origin_choice": 2, "cell": {"a": 8.727}, "sites": [["Zn", "8a", 0.125, 0.125, 0.125], ["Sc", "16d", 0.5, 0.5, 0.5], ["O", "32e", 0.2587, 0.2587, 0.2587]], "relaxed_in": "r²SCAN", "starting_structure": "a calculated one from the Open Quantum Materials Database"}, "values": {"host_band_gap_eV": 4.88, "stable_charges": [0, -1], "further_charges_may_be_stable": true, "transition_levels": [{"charges": "0/-1", "above_valence_band_eV": 0.72, "below_conduction_band_eV": 4.16}]}, "ground_state": {"method": "r²SCAN", "program": "our DFT code", "energy_above_hull_meV_per_atom": 41, "magnetic_order": "none"}, "notes_on_the_results": {"notes": ["VASP then ran HSE06 on three of the defect's structures and on the perfect cell, with the atoms held. Those are the states that were stable in r²SCAN or might become so, and the hybrid hasn't tested any other charge. The valence-band top is the perfect cell's highest level, moved by r²SCAN's step from its k-point to the true top, and the gap of 4.9 eV is HSE06's by our DFT code.", "As the Fermi level rises through the gap, the defect's charge goes from 0 to −1. (0/−1) lies 0.72 eV above the valence-band top and 4.16 eV below the conduction-band bottom. No positive state was found to be stable in the gap (but no starting structure put a second hole into the first one's distortion).", "Counting from the valence-band top, the study from r²SCAN's energies, in the same gap, has (0/−1) at 1.20 eV. That study's energy at a charge of 0 isn't plain r²SCAN's, whose self-interaction tends to spread a carrier. The trapped hole's energy is taken from its orbital, as calculated in the same structure without that carrier.", "At a charge of −1, it has 6 O at 2.15 Å, where Sc had 6 O at 2.11 Å. At a charge of 0, with one unpaired electron and 49% of the atoms' spin on two O, it has 6 O at 2.05 to 2.12 Å, where Sc had 6 O at 2.11 Å.", "With self-interaction taken out, the study in r²SCAN traps a hole 1.20 eV from the valence-band top, at a charge of 0. Methods can differ by half an eV or more on such a carrier, even on one structure.", "HSE06 often makes so wide a gap too narrow, by a few tenths of an eV or, in the widest, by over 2 eV, so levels may lie further from one edge or both than is given, and one just inside the true gap may be missed."]}, "run_times": {"this_property": ["Our DFT code, r²SCAN single point (14 atoms, 4×4×4 k-mesh): 3 s on 4 vCPUs (AMD EPYC 9R45).", "Our DFT code, HSE06 single point (14 atoms, 3×3×3 k-mesh): 9 s on 16 vCPUs (AMD EPYC).", "Our DFT code, r²SCAN single point with band energies (14 atoms, 5×5×5 k-mesh, bands at 4 k-points): 6 s on 4 vCPUs (Intel Xeon Platinum 8375C).", "Our DFT code, r²SCAN DFPT Γ-point phonons, permittivity and Born charges with their ground state (14 atoms, 4×4×4 k-mesh, further k-points of its own for the field's response): 87 s on 4 vCPUs (Intel Xeon Platinum 8375C).", "pydefect, finite-size charge corrections, 15 runs: 2 to 4 s each on 4 vCPUs (AMD EPYC), summing to 35 s.", "Its runs, timed or not, include those on the perfect crystal, and the semilocal search for the defect's structures."]}}